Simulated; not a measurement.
{"formula": "CsRbSnSe2S", "space_group": "C2/m", "property": "band gap", "method": {"name": "HSE06, without phonons or spin–orbit coupling, but for the values that name the coupling", "program": "dft", "known_error": "In our tests on 150 semiconductors to which it gave 1 to 4 eV, HSE06 missed the measured gap by 0.3 eV on average, and was up to about 1 eV too narrow in ionic ones."}, "notes": ["The change that spin–orbit coupling makes to the gap is from HSE06 made self-consistent with it.", "Coordinates of k are in the reciprocal axes of the conventional cell."], "values": {"band_gap_eV": 2.92, "gap_type": "indirect", "valence_top_at": "zone-boundary point k = (0, 0, 0.5)", "conduction_bottom_at": "Γ", "least_direct_gap_eV": 2.96, "least_direct_gap_at": "Γ", "band_gap_with_spin_orbit_eV": 2.87, "least_direct_gap_with_spin_orbit_eV": 2.96}, "structure": {"cell": {"a": 14.532, "b": 7.228, "c": 10.459, "beta": 127.46}, "sites": [["Cs", "4i", 0.2021, 0, 0.8255], ["Rb", "4i", 0.4176, 0, 0.645], ["Sn", "4i", 0.1237, 0, 0.1922], ["Se", "4i", 0.1157, 0, 0.4208], ["Se", "4i", 0.3144, 0, 0.2473], ["S", "4g", 0, 0.2517, 0]], "relaxed_in": "r²SCAN+rVV10", "starting_structure": "a calculated one from the Open Quantum Materials Database"}, "ground_state": {"method": "r²SCAN+rVV10", "program": "dft", "energy_above_hull_meV_per_atom": 0, "band_gap_eV": 2.35, "band_gap_with_spin_orbit_eV": 2.3, "magnetic_order": "none"}, "run_times": {"this_property": ["HSE06 single point with band energies, 2 runs (12 atoms): 11 s (12 k-points, bands at 1 k-point) and 21 s (30 k-points, bands at 4 k-points) on 16 vCPUs (AMD EPYC).", "HSE06+SOC single point with band energies (12 atoms, 12 k-points, bands at 1 k-point): 75 s on 32 vCPUs (Intel Xeon).", "Together these used 49 vCPU-minutes."]}}